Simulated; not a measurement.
{"formula": "SnGe2Se6", "space_group": "C2/c", "property": "Bader charges", "method": {"name": "r²SCAN+rVV10, with Bader's analysis of the density", "program": "our DFT code", "known_error": "In our tests on over 100 crystals, our DFT code's and VASP's mean charges of an element differed by 0.01 e in the median, and by about 0.3 e at most, in perchlorates, where our DFT code's match a calculation with all the electrons."}, "notes": ["A Bader charge is not an oxidation state: in a salt it's usually smaller, and in an alloy it also counts how the atoms share the space.", "Our own script averages the atoms' charges, and gives any maximum of the density on a bond between two like atoms of a non-metal or metalloid to those atoms.", "The values leave out spin–orbit coupling.", "The remaining notes are on the crystal's structure and ground state.", "The gap in r²SCAN+rVV10 is typically 20 to 30% too narrow, by our tests."], "structure": {"cell": {"a": 13.414, "b": 13.425, "c": 6.184, "beta": 114.93}, "sites": [["Sn", "4e", 0, 0.1939, 0.25], ["Ge", "8f", 0.2062, 0.4188, 0.327], ["Se", "8f", 0.1072, 0.0795, 0.608], ["Se", "8f", 0.1263, 0.2763, 0.0908], ["Se", "8f", 0.1415, 0.4266, 0.6256]], "relaxed_in": "r²SCAN+rVV10", "starting_structure": "a calculated one from the Alexandria database"}, "values": {"mean_charges_e": {"Sn": 1.25, "Ge": 1.02, "Se": -0.55}, "mean_basin_volumes_Å3": {"Sn": 21.1, "Ge": 15.7, "Se": 33.3}}, "ground_state": {"method": "r²SCAN+rVV10", "program": "our DFT code", "energy_above_hull_meV_per_atom": 59, "magnetic_order": "none"}, "run_times": {"this_property": ["Our DFT code, r²SCAN+rVV10 single point with Bader charges (18 atoms, 81 k-points): 22 s on 16 vCPUs (AMD EPYC)."]}}